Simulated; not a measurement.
{"formula": "Be4TeO7", "space_group": "F-43m", "property": "lattice thermal conductivity", "of": {"temperature_K": 300}, "method": {"name": "the phonons' Boltzmann equation with three-phonon, four-phonon and isotope scattering, and wave-like tunnelling between branches, on forces from r²SCAN", "program": "The DFT code, phono3py 4.13 and FourPhonon 1.3, with our own scripts for the force constants", "known_error": "In our test of r²SCAN near 300 K on 44 crystals that are bonded in three dimensions, it lay typically 13% above single crystals' measured values and 50% above polycrystals', and one in ten was off by a factor of 2."}, "notes": ["The crystal is taken as perfectly ordered, and any mixing of its elements on one kind of site, as in a solid solution, would usually lower the conductivity, and greatly if their masses differ widely.", "The conductivity is a mean over directions, for the perfect lattice as it is at 0 K, whether or not that survives to this temperature.", "The force constants were fitted to the forces in 62 randomly displaced supercells, with Born charges found by perturbation theory with r²SCAN.", "The strongest bonds set the cubic forces' share, which says little of a loosely held atom.", "The carriers' medians are weighted by the heat that each mode carries, and that of the free path needn't be the product of the other two. These medians follow whichever modes still carry the heat, so more scattering can raise them.", "Branches are counted from the lowest at each wavevector.", "The phonons' mesh has 729 wavevectors, and a listed mode's share of the heat is that of all its equivalent wavevectors together. The modes nearest Γ also stand for the longer waves that the mesh misses, so their shares, and those of the lowest frequencies, depend on the mesh.", "Tunnelling between branches is in the conductivity, and is left out of the shares of the heat and of the medians.", "The grains' walls are taken to scatter every phonon.", "An element's sites are numbered in the order in which the structure lists them.", "Wavevectors q are in the reciprocal axes of the conventional cell.", "The values leave out spin–orbit coupling.", "The remaining notes are on the crystal's structure and ground state.", "The gap in r²SCAN is typically 20 to 30% too narrow, by our tests."], "structure": {"cell": {"a": 7.581}, "sites": [["Be", "16e", 0.373, 0.373, 0.373], ["Te", "4a", 0, 0, 0], ["O", "4c", 0.25, 0.25, 0.25], ["O", "24f", 0.2533, 0, 0]], "relaxed_in": "r²SCAN", "starting_structure": "a measured one from the Crystallography Open Database"}, "values": {"conductivity_W_per_m_K": 68, "isotopically_pure_conductivity_W_per_m_K": 72, "conductivity_in_100_nm_grains_W_per_m_K": 29, "frequency_below_which_heat_is_carried_in_100_nm_grains_cm-1": {"50%": 177, "90%": 471}, "percent_of_heat_by_the_lowest_three_branches_in_100_nm_grains": 55, "lattice_thermal_diffusivity_mm2_per_s": 26, "isochoric_heat_capacity_MJ_per_m3_K": 2.6, "heat_carriers": {"median_free_path_nm": 160, "median_speed_km_per_s": 4.7, "median_lifetime_ps": 27, "percent_of_heat_capacity_that_carries_half_the_heat": 1.7}, "frequency_below_which_heat_is_carried_cm-1": {"50%": 122, "90%": 405}, "percent_of_heat_by_frequency_cm-1": {"0 to 50": 12, "50 to 100": 29, "100 to 150": 23, "150 to 200": 14, "200 to 250": 6, "250 to 300": 3, "300 to 350": 1, "350 to 400": 2, "400 to 450": 4, "450 to 500": 2, "over 500": 3}, "percent_of_heat_by_branch": {"1": 27, "2": 29, "3": 22, "4": 3, "5": 4, "6": 3, "7 to 36": 13}, "modes_that_carry_the_most_heat": [{"branch": 3, "at": "q = (1/9, 1/9, 1/9)", "equivalent_wavevectors": 8, "frequency_cm-1": 82, "speed_km_per_s": 9.3, "lifetime_ps": 62, "percent_of_heat": 5.9}, {"branch": 2, "at": "q = (1/9, 1/9, 1/9)", "equivalent_wavevectors": 8, "frequency_cm-1": 42, "speed_km_per_s": 4.8, "lifetime_ps": 230, "percent_of_heat": 5.8}, {"branch": 1, "at": "q = (1/9, 1/9, 1/9)", "equivalent_wavevectors": 8, "frequency_cm-1": 42, "speed_km_per_s": 4.8, "lifetime_ps": 230, "percent_of_heat": 5.8}, {"branch": 3, "at": "q = (2/9, 0, 0)", "equivalent_wavevectors": 6, "frequency_cm-1": 84, "speed_km_per_s": 8.3, "lifetime_ps": 76, "percent_of_heat": 4.0}, {"branch": 1, "at": "q = (1/3, 1/9, 1/9)", "equivalent_wavevectors": 24, "frequency_cm-1": 84, "speed_km_per_s": 5.2, "lifetime_ps": 53, "percent_of_heat": 3.4}, {"branch": 3, "at": "q = (1/3, 1/9, 1/9)", "equivalent_wavevectors": 24, "frequency_cm-1": 140, "speed_km_per_s": 7.4, "lifetime_ps": 26, "percent_of_heat": 3.3}, {"branch": 1, "at": "q = (2/9, 2/9, 0)", "equivalent_wavevectors": 12, "frequency_cm-1": 63, "speed_km_per_s": 4.4, "lifetime_ps": 120, "percent_of_heat": 3.0}, {"branch": 2, "at": "q = (1/3, 1/9, 1/9)", "equivalent_wavevectors": 24, "frequency_cm-1": 86, "speed_km_per_s": 4.7, "lifetime_ps": 51, "percent_of_heat": 2.7}], "heat_capacity_weighted_anharmonic_linewidth_percent_of_frequency": 0.33, "cubic_forces_at_classical_thermal_displacements_percent_of_harmonic": 13, "four_phonon_percent_of_heat_carrying_phonons_scattering": 3, "tunnelling_percent_of_conductivity": 1}, "ground_state": {"method": "r²SCAN", "program": "dft", "energy_above_hull_meV_per_atom": 0, "magnetic_order": "none"}, "notes_on_the_results": {"notes": ["The conductivity would be 4% higher without four-phonon scattering, and 1% lower in the relaxation-time approximation.", "Our own correction for the longest sound waves, which phono3py's mesh samples poorly, gives 13% of the conductivity.", "By the fitted force constants, the lowest optical mode at Γ is 176 cm⁻¹, with 95% of its kinetic energy on O (95% on O2); and the lowest mode of the waves that double the cell, at L, is 126 cm⁻¹, moving the atoms mostly across the wavevector, with 57% of its kinetic energy on Te and 35% on O (33% on O2).", "A separate calculation of its harmonic spectrum, by frozen waves, found no imaginary mode at its own wavevectors."]}, "run_times": {"this_property": ["Drawing of randomly displaced supercells: 1 s on 4 vCPUs (Intel Xeon).", "r²SCAN single point, 56 runs: from 9 s (36 atoms, 12 k-points) to 25 s (60 atoms, 2×2×2 k-mesh) on 4 vCPUs (AMD EPYC), summing to 15 min.", "r²SCAN single point, 10 runs (60 atoms): from 8 s to 14 s (both of those: 9 k-points) on 16 vCPUs (AMD EPYC), summing to 98 s.", "r²SCAN DFPT permittivity and Born charges with their ground state (12 atoms, 5×5×5 k-mesh, further k-points of its own for the field's response): 18 s on 4 vCPUs (Intel Xeon 6975P-C).", "phono3py and FourPhonon, phonon Boltzmann transport with three-phonon scattering and randomly sampled four-phonon processes, after a fit of force constants to given forces (12 atoms, 729 three-phonon q-points): 71 s on 16 vCPUs (AMD EPYC).", "Together these used 1.7 vCPU-hours."]}}